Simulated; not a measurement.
{"formula": "OsAl2", "space_group": "I4/mmm", "property": "spin–orbit splittings at the band edges", "method": {"name": "r²SCAN with spin–orbit coupling", "program": "our DFT code", "known_error": "In our tests on 11 semiconductors with no atom heavier than tellurium, r²SCAN's split-off energies were typically 5% under the measured ones (in Carrier and Wei, arXiv:cond-mat/0403409), while its gaps are usually too narrow, and its spin splittings have had only one test against measurement (Sakano et al., arXiv:1205.3005)."}, "notes": ["The bands, and so the gap, were made self-consistent with spin–orbit coupling, with no atom moved.", "The crystal has an inversion, which with time reversal keeps every level twofold, so no band's spins are split.", "Coordinates of k are in the reciprocal axes of the conventional cell.", "The remaining notes are on the crystal's structure and ground state.", "In an intermetallic compound, boride, carbide or silicide of a transition metal, the gap in r²SCAN can be too wide as well as too narrow."], "values": {"r²SCAN_gap_without_the_coupling_eV": 0.46, "r²SCAN_gap_with_the_coupling_eV": 0.52, "valence_top_at": "near k = (0.22, 0.22, 0)", "conduction_bottom_at": "near k = (0.31, 0.31, 1)", "valence_spin_splitting_meV": 0, "valence_spin_splitting_coefficient_α_eV_Å": 0, "conduction_spin_splitting_meV": 0, "conduction_spin_splitting_coefficient_α_eV_Å": 0}, "structure": {"cell": {"a": 3.157, "c": 8.31}, "sites": [["Os", "2a", 0, 0, 0], ["Al", "4e", 0, 0, 0.3387]], "relaxed_in": "r²SCAN", "starting_structure": "a calculated one from the Materials Project"}, "ground_state": {"method": "r²SCAN", "program": "our DFT code", "energy_above_hull_meV_per_atom": 0, "magnetic_order": "none"}, "notes_on_the_results": {"notes": ["Without the coupling, neither edge is a threefold level that lies clear of the other bands, so no split-off energy is given.", "The remaining notes are on the crystal's structure and ground state.", "An estimate puts this formula's other structure higher. It rests on a stored DFT result in VASP's r²SCAN+rVV10, shifted by a fit to the scale of our DFT code's r²SCAN. Only the shift depends on a structure that a learned potential relaxed."]}, "run_times": {"this_property": ["Our DFT code, r²SCAN+SOC single point with band energies (3 atoms, 400 k-points, with a search for the band edges over many further k-points): 8 s on 4 vCPUs (AMD EPYC)."]}}